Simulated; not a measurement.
{"formula": "FeScO2Cl2", "space_group": "Pmm2", "property": "electric field gradients and quadrupole couplings", "method": {"name": "r²SCAN+U+rVV10 (U = 2.5 eV on Fe)", "program": "dft", "known_error": "In our tests on 74 crystals, none a known magnet or with a U, 83 quadrupole couplings lay typically 10% from the measured ones, but small ones can be far off, and in four salts with nearly degenerate d orbitals Fe's Mössbauer splittings were mostly 1.6 to 3 times too large."}, "notes": ["The gradients are for atoms at rest. Vzz is the tensor's principal value of largest size. A coupling is the size of eQVzz/h, for the isotope's tabulated quadrupole moment Q (Stone, IAEA, INDC(NDS)-0833, 2021). A site's number counts its element's sites in the structure's order.", "The remaining notes are on the crystal's structure and ground state.", "In our tests on oxides, the gap in r²SCAN with a U missed measured ones by 0.5 eV on average, and was about as often too wide as too narrow.", "r²SCAN+U+rVV10 can choose the wrong magnetic order, or give one to a crystal that really has none."], "values": {"sites": {"Fe": {"Vzz_1e21_V_per_m2": 3.25, "asymmetry": 0.68}, "Sc": {"Vzz_1e21_V_per_m2": -2.84, "asymmetry": 0.37, "isotope": "45Sc", "quadrupole_coupling_size_MHz": 15.1, "highest_NQR_line_MHz": 3.19}, "O1": {"Vzz_1e21_V_per_m2": 4.56, "asymmetry": 0.43, "isotope": "17O", "quadrupole_coupling_size_MHz": 2.82, "highest_NQR_line_MHz": 0.818}, "O2": {"Vzz_1e21_V_per_m2": 3.62, "asymmetry": 0.54, "isotope": "17O", "quadrupole_coupling_size_MHz": 2.24, "highest_NQR_line_MHz": 0.64}, "Cl1": {"Vzz_1e21_V_per_m2": -2.81, "asymmetry": 0.07, "Vzz_axis": "along b", "isotope": "35Cl", "quadrupole_coupling_size_MHz": 5.55, "highest_NQR_line_MHz": 2.78}, "Cl2": {"Vzz_1e21_V_per_m2": -8.79, "asymmetry": 0.55, "Vzz_axis": "along b", "isotope": "35Cl", "quadrupole_coupling_size_MHz": 17.4, "highest_NQR_line_MHz": 9.1}}}, "structure": {"cell": {"a": 3.381, "b": 3.876, "c": 7.979}, "sites": [["Fe", "1a", 0, 0, 0], ["Sc", "1d", 0.5, 0.5, 0.2306], ["O", "1b", 0, 0.5, 0.0675], ["O", "1c", 0.5, 0, 0.1538], ["Cl", "1b", 0, 0.5, 0.4594], ["Cl", "1c", 0.5, 0, 0.7878]], "relaxed_in": "r²SCAN+U+rVV10 (U = 2.5 eV on Fe)", "starting_structure": "a calculated one from the Open Quantum Materials Database"}, "ground_state": {"method": "r²SCAN+U+rVV10", "program": "dft", "energy_above_hull_meV_per_atom": 29, "magnetic_order": "antiferromagnetic"}, "notes_on_the_results": {"notes": ["By Löwdin's projections, Cl1's p orbital along the axis of Vzz holds 1.88 electrons, and the two across it 1.80 each on average; Cl2's p orbital along the axis of Vzz holds 1.93 electrons, and the two across it 1.79 each on average. These counts move charge from anions to cations, so they compare only between sites with like neighbours, and to about 0.03 electron. In our tests an imbalance of under 0.2 electron followed the gradient poorly.", "The gradients are those of the magnetic state, whose order, uneven filling of the orbitals or slight distortion can give a site a gradient or an asymmetry that the structure's symmetry forbids. Where it makes a site's atoms differ, the largest is given. Vzz runs from +3.11 to +3.62 at O2. An NQR line leaves out the hyperfine field of that order, which would split it."]}, "run_times": {"this_property": ["r²SCAN+U+rVV10 single point with electric field gradients (24 atoms, 108 k-points, spin-polarised): 56 s on 16 vCPUs (Intel Xeon).", "r²SCAN+U+rVV10 single point (24 atoms, 108 k-points, spin-polarised): 76 s on 16 vCPUs (Intel Xeon).", "Together these used 35 vCPU-minutes."]}}